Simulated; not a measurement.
{"formula": "V2Al", "space_group": "I4/mmm", "property": "relaxed structure and formation energy", "method": {"name": "r²SCAN", "program": "dft", "known_error": "On magnetic metals in our tests, it missed measured formation enthalpies by 0.08 eV per atom and volumes by 2% on average. Its competing phases and elements may have used any of our builds. Put on one zero, their energies agreed within 0.13 meV per atom in nine of ten, but about one magnetic run in fifty ended in another state."}, "notes": ["A learned potential took the relaxation's first steps, and DFT finished it. No distortion of lower symmetry was looked for, except any that an order of spins or orbitals brings, so the crystal may be unstable against one.", "In our tests the cohesive energies of 22 transition metals missed by 0.4 eV per atom on average, and a compound carries its elements' errors in proportion.", "The states at the Fermi level are averaged over about 0.1 eV.", "The formation energy is relative to bcc V and fcc Al."], "caution": "Some of these results are doubtful; see the notes after them.", "values": {"formation_energy_eV_per_atom": -0.226, "energy_above_hull_meV_per_atom": 76, "cohesive_energy_eV_per_atom": 4.54, "band_gap_eV": 0.0, "states_at_fermi_level_per_eV_per_atom": 0.84, "unenhanced_sommerfeld_coefficient_mJ_per_K2_per_mol_of_atoms": 1.99, "density_g_per_cm3": 5.05, "volume_Å3_per_atom": 14.12, "magnetic_order": "antiferromagnetic", "kind_of_order_is_decided_in_this_method": false, "net_moment_μB_per_formula_unit": 0.0, "dimensions_of_bonding": 3, "is_polar": false, "nearest_neighbours_Å": {"V–V": 2.51, "V–Al": 2.72}, "neighbours": {"V": "9 V (4 at 2.51, 4 at 3.12 and 1 at 3.16 Å) and 5 Al (4 at 2.72 and 1 at 2.77 Å)", "Al": "10 V (8 at 2.72 and 2 at 2.77 Å) and 4 Al at 3.12 Å"}, "lowest_mixture_of_other_formulas": [{"formula": "V3Al", "space_group": "Fm-3m", "share_of_atoms": 0.667, "formation_energy_eV_per_atom": -0.278, "structure_is_from": "our own calculations"}, {"formula": "VAl", "space_group": "P2_1/m", "share_of_atoms": 0.333, "formation_energy_eV_per_atom": -0.351, "structure_is_from": "OQMD"}], "energy_above_that_mixture_meV_per_atom": 76}, "structure": {"cell": {"a": 3.121, "c": 8.696}, "sites": [["V", "4e", 0, 0, 0.3182], ["Al", "2a", 0, 0, 0]], "relaxed_in": "r²SCAN", "before_relaxation": {"source": "a calculated one from the Open Quantum Materials Database", "space_group": "I4/mmm", "cell": {"a": 3.107, "c": 8.773}, "sites": [["V", "4e", 0, 0, 0.3148], ["Al", "2a", 0, 0, 0]]}}, "notes_on_the_results": {"notes": ["The hull is built from a list of measured and predicted phases of these elements, in the same method. Most of those were relaxed by a learned potential and then loosely by DFT, which in a few left the potential's cell as it was. Where a further search of such a phase's structure and magnetic order ended lower and lowers the hull, that result counts.", "Another structure of this formula, one built by analogy with a form of Ta₂Al, in space group P4_2/mnm, is level with the crystal, and its volume is about 2% smaller.", "The relaxed crystal is itself among the listed phases, one built by analogy.", "The magnetic order is undecided, since the lowest states are too close to rank with confidence. DFT often gives a metal weak moments that the real one lacks, so this one's may not be real."]}, "run_times": {"relaxation_and_ground_state": ["The learned potential PET-OMat, first guess at the structure, which DFT may not use (3 atoms): 7 s on 4 vCPUs (Intel Xeon).", "r²SCAN single point, 12 runs: from 4 s (3 atoms, 200 k-points, spin-polarised) to 12 s (6 atoms, 400 k-points, spin-polarised, light settings) on 4 vCPUs (AMD EPYC), summing to 85 s.", "r²SCAN relaxation, 5 runs (3 atoms, 864 k-points, spin-polarised, 6 steps): 11 to 16 s each on 4 vCPUs (AMD EPYC), summing to 64 s.", "r²SCAN relaxation, 2 runs (3 atoms, 5,400 k-points): 12 s (6 steps) and 18 s (spin-polarised, 4 steps) on 16 vCPUs (AMD EPYC).", "r²SCAN single point with band energies (3 atoms, 5,400 k-points, bands at 460 k-points, spin-polarised): 15 s on 16 vCPUs (AMD EPYC).", "Together these used 22 vCPU-minutes."]}}